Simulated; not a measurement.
{"property": "segregation of a dopant, solute or vacancy to a planar fault", "host": "Al", "host_structure": "fcc", "fault": "coherent twin boundary on (1 1 1)", "guest": "Pb on a site of Al", "series": ["Guests on sites of Al at the coherent twin boundary on (1 1 1) in fcc Al"], "definition": "A segregation energy is that of the cell with the guest at a site, less that with it at the reference, 9.2 Å from the fault's middle. A negative one means that the fault binds the guest.", "method": "r²SCAN in VASP 6.6.1, with plane waves and PAW, in a fixed periodic cell of 192 sites, in which the faults lie 18 Å apart and the guest 9.8 Å from its images. The learned potential PET-MAD, which knows no charge, relaxed 15 starts, with the guest or its neighbours pushed off each site. r²SCAN relaxed every atom, from each ideal site, with no shake to break a start's symmetry. It took the PAW files Al and Pb_d, and our own optimiser moved the atoms. Any Bader charges are critic2's, on VASP's grid, and any moments are within the PAW spheres. The plane waves had a cutoff of 350 eV, with Gaussian smearing of 0.2 eV, and energies are taken to zero width. It was relaxed on 4×4×1 k-points, and its energy is on 10×10×2. Each final structure was run with and without spin, on the coarser mesh, and the lower state kept. PBEsol and RPBE repeated the main sites as single points on r²SCAN's structures, at 350 and 350 eV. The structures were scaled by 1.007 for PBEsol and 1.018 for RPBE, which brings the pure host to that functional's own volume. There is no spin–orbit coupling, and no vibration or temperature. Neighbours are listed out to 3.44 Å, or to 1.22 times the nearest one's distance if that is more. The clean fault's and the perfect crystal's values are from smaller cells, with their own meshes and cutoffs.", "known_errors": "No segregation energy has been checked directly. The changes that they imply in an intrinsic fault's energy missed their check against four measured alloys of Cu and Ag, with 5 to 10% of solute: all fell, as measured, but the median error was 75% (8 mJ/m²), and the three of Cu fell too far. Wider or longer cells, or denser k-meshes, moved the energies of ten substitutional solutes in nonmagnetic elemental metals by 0.005 eV (5%) on average, and at most by 0.02. Larger cells weren't tried in compounds. A search with three times the starts and no symmetry changed one of 13 cases drawn at random, none of them an interstitial, by over 0.01 eV. That was Ni in TiN, by 0.06, which can leave its site in several directions. A metal's expansion is an estimate, corrected by the finer mesh's stress and a guessed stiffness, and can differ by 0.05 Å from its relaxed structure's. Any checks and tests that are quoted were made in another program, our DFT code, on like cells. On six nonmagnetic solutes in metals, the two programs' segregation energies differed on average by 0.005 eV (6%) in r²SCAN, and 0.006 (9%) in PBEsol and RPBE.", "segregation_energy_on_the_site_nearest_the_fault's_middle_eV": {"r2SCAN": -0.118, "PBEsol": -0.109, "RPBE": -0.11}, "agreement": "The methods agree on the sign. They span 0.009, or 8% of their mean size.", "sites": [{"height_ang": 0.0, "segregation_energy_eV": {"r2SCAN": -0.118, "PBEsol": -0.109, "RPBE": -0.11}, "r2SCAN": {"without_the_guest": {"stacking": "hexagonal", "neighbours_ang": "6 Al at 2.821, 6 Al at 2.838"}, "neighbours_ang": "6 Al at 2.924, 6 Al at 2.974", "move_off_the_site_ang": 0.0, "bader_charge_e": -1.0, "segregation_on_the_coarser_mesh_eV": -0.135}}, {"height_ang": -2.32, "segregation_energy_eV": {"r2SCAN": -0.007, "PBEsol": -0.017, "RPBE": -0.021}, "r2SCAN": {"without_the_guest": {"stacking": "cubic", "neighbours_ang": "9 Al at 2.820, 3 Al at 2.838"}, "neighbours_ang": "6 Al at 2.924, 3 Al at 2.944, 3 Al at 2.979", "move_off_the_site_ang": 0.02, "bader_charge_e": -1.0, "segregation_on_the_coarser_mesh_eV": -0.024}}, {"height_ang": -4.62, "segregation_energy_eV": {"r2SCAN": -0.008}, "r2SCAN": {"without_the_guest": {"stacking": "cubic", "neighbours_ang": "9 Al at 2.820, 3 Al at 2.824"}, "neighbours_ang": "6 Al at 2.923, 3 Al at 2.956, 3 Al at 2.962", "move_off_the_site_ang": 0.01, "bader_charge_e": -1.1, "segregation_on_the_coarser_mesh_eV": -0.022}}, {"height_ang": -6.93, "segregation_energy_eV": {"r2SCAN": -0.007}, "r2SCAN": {"without_the_guest": {"stacking": "cubic", "neighbours_ang": "12 Al at 2.822"}, "neighbours_ang": "6 Al at 2.924, 6 Al at 2.959", "move_off_the_site_ang": 0.0, "bader_charge_e": -1.0, "segregation_on_the_coarser_mesh_eV": -0.023}}, {"height_ang": -9.24, "role": "the reference", "stands_at_eV": 0.0, "r2SCAN": {"without_the_guest": {"stacking": "cubic", "neighbours_ang": "12 Al at 2.821"}, "neighbours_ang": "6 Al at 2.924, 6 Al at 2.959", "move_off_the_site_ang": 0.0, "bader_charge_e": -1.0}}], "change_in_the_fault's_energy_for_each_percent_of_those_sites_mJ_per_m2": {"about": "It's an estimate for dilute guests spread at random, with no segregation. One part sums the energies on the 5 atomic planes of Al nearest the fault, and is uncertain by about 0.8, from the reference alone. The other is from the clean fault's energies in our DFT code under biaxial strains of ±2%, as each per cent changes the lattice by +0.348%, taken as alike along all axes.", "r2SCAN": -3.2, "its_parts": {"from_the_sites": -3.5, "from_the_lattice": 0.3}}, "relaxation_volume_at_the_reference_from_the_cell's_pressure_r2SCAN_ang3": 16.6, "clean_fault_r2SCAN": {"energy_mJ_per_m2": 64.7, "expansion_along_the_normal_ang": 0.02, "volume_for_each_site_ang3": 15.91}, "perfect_crystal_r2SCAN": {"space_group": "Fm-3m (225)", "unstrained_cell_to_which_the_indices_refer": {"a_ang": 3.989, "b_ang": 3.989, "c_ang": 3.989, "alpha": 90.0, "beta": 90.0, "gamma": 90.0}, "bulk_modulus_at_fixed_shape_and_sites_GPa": 93}, "structures_r2SCAN": {"about": "The atoms are those nearest the guest, in Å from it, with z along the fault's normal.", "cell_ang": [[8.462, -4.885, 0.0], [0.0, 9.771, 0.0], [0.0, 0.0, 36.941]], "at_a_height_of_0.0_ang": ["Pb 0.000 0.000 0.000", "Al 1.478 2.523 0.000", "Al 2.924 0.018 0.000", "Al -1.446 -2.542 0.000", "Al 1.446 -2.542 0.000", "Al -2.924 0.018 0.000", "Al -1.478 2.523 0.000", "Al -1.465 0.846 -2.446", "Al -1.465 0.846 2.446", "Al 0.000 -1.692 -2.446", "Al 0.000 -1.692 2.446", "Al 1.465 0.846 -2.446", "Al 1.465 0.846 2.446", "Al -2.801 -1.617 -2.337", "Al -2.801 -1.617 2.337", "Al 2.801 -1.617 -2.337", "Al 2.801 -1.617 2.337", "Al 0.000 3.235 -2.337", "Al 0.000 3.235 2.337", "Al -4.219 -2.436 0.000", "Al 0.000 4.871 0.000", "Al 4.219 -2.436 0.000", "Al -2.844 3.266 -2.356", "Al -2.844 3.266 2.356", "Al 1.406 -4.096 -2.356", "Al 1.406 -4.096 2.356", "Al -1.413 -0.816 -4.687", "Al -1.413 -0.816 4.687", "Al 0.000 1.632 -4.687", "Al 0.000 1.632 4.687"], "at_the_reference": ["Pb 0.000 0.000 0.000", "Al 1.462 2.532 0.000", "Al 2.924 0.000 0.000", "Al -1.462 -2.532 0.000", "Al 1.462 -2.532 0.000", "Al -2.924 0.000 0.000", "Al -1.462 2.532 0.000", "Al 1.466 0.846 -2.427", "Al -1.466 -0.846 2.427", "Al 1.466 -0.846 2.427", "Al 0.000 -1.692 -2.427", "Al 0.000 1.692 2.427", "Al -1.466 0.846 -2.427", "Al 2.805 1.620 2.321", "Al -2.805 -1.620 -2.321", "Al 0.000 -3.239 2.321", "Al 2.805 -1.620 -2.321", "Al -2.805 1.620 2.321", "Al 0.000 3.239 -2.321", "Al 0.000 -4.885 0.000", "Al -4.231 2.443 0.000", "Al 2.841 -3.266 2.335", "Al 1.408 -4.093 -2.335", "Al -1.408 4.093 2.335", "Al -2.841 3.266 -2.335", "Al 1.413 0.816 4.672", "Al -1.413 -0.816 -4.672", "Al 0.000 -1.632 4.672", "Al 1.413 -0.816 -4.672", "Al -1.413 0.816 4.672"]}, "run_times": ["r²SCAN relaxation of the perfect crystal, in VASP (1 atoms): 258 s on 16 vCPUs (AMD EPYC).", "r²SCAN relaxation of a fault, with single points of it and of the perfect crystal, in VASP (16 atoms): 1,008 s on 32 vCPUs (AMD EPYC).", "a search of a guest's sites and forms on the learned potential PET-MAD (192 atoms): 106 s on 16 vCPUs (AMD EPYC).", "r²SCAN runs of the wide cell without a guest, in VASP, 2 runs (192 atoms): 2,801 to 6,340 s each on 32 vCPUs (AMD EPYC).", "r²SCAN relaxation and single point of a guest at one site, in VASP, 5 runs (192 atoms): 4,325 to 13,235 s each on 32 vCPUs (AMD EPYC).", "PBEsol search for the perfect crystal's volume, in VASP (1 atoms): 50 s on 16 vCPUs (AMD EPYC).", "PBEsol single points on r²SCAN's structures, in VASP, 3 runs (192 atoms): 3,269 to 4,027 s each on 32 vCPUs (AMD EPYC, Intel Xeon).", "RPBE search for the perfect crystal's volume, in VASP (1 atoms): 55 s on 16 vCPUs (AMD EPYC).", "RPBE single points on r²SCAN's structures, in VASP, 3 runs (192 atoms): 2,276 to 3,696 s each on 32 vCPUs (AMD EPYC, Intel Xeon)."]}